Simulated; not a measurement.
{"formula": "C12H12Br2CdN2O2", "space_group": "P-1", "property": "point defect", "of": {"defect": "O vacancy"}, "method": {"name": "HSE06 supercell at one k-point, with the atoms held where r²SCAN+rVV10 left them after a search in PBEsol, and corrected for its size", "program": "VASP 6.6.1, with our DFT code for the band gap and the permittivities, and pydefect 0.10.1 for the correction", "known_error": "Seven anion vacancies' levels were 0.5 eV from measured ones on average."}, "notes": ["Charges from +2 to −2 were calculated, in a supercell of 124 atoms whose images lie 10.7 Å apart. There, at one mean-value k-point, away from Γ, VASP relaxed 13 defect structures with PBEsol, and then, with r²SCAN+rVV10, the best at each charge that the defect held. A relaxation stops, often at its first step in the second functional, once it is predicted to gain under 4 meV more in the first or 8 meV in the second, and that gain is counted. One that runs out of steps may have up to 50 meV left. The size correction (after Kumagai and Oba) uses a static permittivity of 4.1 to 5.9 by axis.", "VASP then ran HSE06 on one of the defect's structures and on the perfect cell, with the atoms held. Those are the states that were stable in r²SCAN or might become so, and the hybrid hasn't tested any other charge. The valence-band top is the perfect cell's highest level, moved by r²SCAN's step from its k-point to the true top, and the gap of 3.5 eV is HSE06's by our DFT code.", "Only the nearest neighbours are listed, so longer bonds may be left out.", "The remaining notes are on the crystal's structure and ground state.", "The gap in r²SCAN+rVV10 is typically 20 to 30% too narrow, by our tests."], "caution": "Some of these results are doubtful; see the notes after them.", "values": {"host_band_gap_eV": 3.48, "stable_charges": [0], "transition_levels": []}, "structure": {"cell": {"a": 4.011, "b": 7.966, "c": 9.972, "alpha": 83.56, "beta": 83.28, "gamma": 84.32}, "sites": [["N", "2i", 0.0224, 0.2136, 0.7972], ["H", "2i", 0.0359, 0.6003, 0.0653], ["H", "2i", 0.0717, 0.909, 0.6873], ["H", "2i", 0.1689, 0.4154, 0.332], ["H", "2i", 0.1951, 0.5907, 0.7535], ["H", "2i", 0.3896, 0.6125, 0.1505], ["H", "2i", 0.3374, 0.7063, 0.5263], ["Cd", "1a", 0, 0, 0], ["C", "2i", 0.0242, 0.508, 0.7216], ["C", "2i", 0.1151, 0.6182, 0.1634], ["C", "2i", 0.1921, 0.2382, 0.6802], ["C", "2i", 0.264, 0.9472, 0.6072], ["C", "2i", 0.3555, 0.1132, 0.5914], ["C", "2i", 0.409, 0.8349, 0.5164], ["O", "2i", 0.2161, 0.4004, 0.6263], ["Br", "2i", 0.4208, 0.188, 0.1024]], "relaxed_in": "r²SCAN+rVV10", "starting_structure": "a measured one from the Crystallography Open Database"}, "ground_state": {"method": "r²SCAN+rVV10", "program": "our DFT code", "energy_above_hull_meV_per_atom": 217, "magnetic_order": "none"}, "notes_on_the_results": {"notes": ["The defect is neutral at every Fermi level, with no level found in the gap. No positive state was found to be stable in the gap. No negative state was found to be stable in the gap.", "Counting from the valence-band top, the study from r²SCAN+rVV10's energies, in the same gap, has no level in the gap.", "At a charge of 0, one H atom nearby moves 1.3 Å towards the site, and then has 1 C at 1.09 Å, while one other H atom moves 1.2 Å towards the site, and two C have formed a bond of 1.50 Å.", "HSE06 often makes so wide a gap too narrow, by a few tenths of an eV or, in the widest, by over 2 eV, so levels may lie further from one edge or both than is given, and one just inside the true gap may be missed."]}, "run_times": {"this_property": ["Our DFT code, r²SCAN single point, 2 runs (31 atoms): 7 s (36 k-points) and 19 s (144 k-points) on 16 vCPUs (AMD EPYC).", "Our DFT code, r²SCAN single point with band energies, 3 runs (31 atoms, 36 k-points): from 6 s (bands at 15 k-points) to 15 s (bands at 114 k-points) on 16 vCPUs (AMD EPYC), summing to 30 s.", "Our DFT code, HSE06 single point with band energies (31 atoms, 36 k-points, bands at 2 k-points): 3.4 min on 16 vCPUs (AMD EPYC).", "Our DFT code, r²SCAN single point with band energies (31 atoms, 64 k-points, bands at 4 k-points): 8 s on 16 vCPUs (AMD EPYC).", "Our DFT code, r²SCAN DFPT Γ-point phonons, permittivity and Born charges with their ground state (31 atoms, 56 k-points, further k-points of its own for the field's response): 85 s on 16 vCPUs (AMD EPYC).", "pydefect, finite-size charge corrections, 10 runs: 2 to 3 s each on 4 vCPUs (AMD EPYC), summing to 23 s.", "Its runs, timed or not, include those on the perfect crystal, and the semilocal search for the defect's structures."]}}